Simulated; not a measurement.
{"formula": "C7H8AgN3O4", "space_group": "P-1", "property": "Bader charges", "method": {"name": "r²SCAN+rVV10, with Bader's analysis of the density", "program": "our DFT code", "known_error": "In our tests on over 100 crystals, our DFT code's and VASP's mean charges of an element differed by 0.01 e in the median, and by about 0.3 e at most, in perchlorates, where our DFT code's match a calculation with all the electrons."}, "notes": ["Sites are numbered by element in the order of the structure's list, and are given only where an element's atoms differ by 0.05 e or more.", "A Bader charge is not an oxidation state: in a salt it's usually smaller, and in an alloy it also counts how the atoms share the space.", "Our own script averages the atoms' charges, and gives any maximum of the density on a bond between two like atoms of a non-metal or metalloid to those atoms.", "The remaining notes are on the crystal's structure and ground state.", "r²SCAN+rVV10 puts Cu's and Ag's filled d levels too high, so such a compound's gap is typically 0.6 to 1.1 eV too narrow, and can close."], "structure": {"cell": {"a": 7.805, "b": 7.908, "c": 8.685, "alpha": 106.73, "beta": 113.23, "gamma": 101.25}, "sites": [["Ag", "2i", 0.1801, 0.3503, 0.4396], ["C", "2i", 0.04, 0.4144, 0.7111], ["C", "2i", 0.1246, 0.6922, 0.9501], ["C", "2i", 0.1832, 0.3608, 0.8237], ["C", "2i", 0.2272, 0.1948, 0.7443], ["C", "2i", 0.268, 0.0629, 0.8343], ["C", "2i", 0.2594, 0.6436, 0.0743], ["C", "2i", 0.2893, 0.4756, 0.0112], ["O", "2i", 0.2753, 0.0183, 0.5226], ["O", "2i", 0.3536, 0.1066, 0.2734], ["O", "2i", 0.399, 0.6974, 0.7159], ["O", "2i", 0.4301, 0.6543, 0.4715], ["N", "2i", 0.0137, 0.5776, 0.772], ["N", "2i", 0.2343, 0.1755, 0.5944], ["N", "2i", 0.5103, 0.2523, 0.3625], ["H", "2i", 0.0613, 0.6798, 0.4313], ["H", "2i", 0.1488, 0.9246, 0.7467], ["H", "2i", 0.1033, 0.8256, 0.9939], ["H", "2i", 0.3056, 0.0423, 0.4281], ["H", "2i", 0.4055, 1.0395, 0.8474], ["H", "2i", 0.2762, 0.1123, 0.9683], ["H", "2i", 0.3418, 0.7371, 0.2182], ["H", "2i", 0.3975, 0.4365, 0.1053]], "relaxed_in": "r²SCAN+rVV10", "starting_structure": "a measured one from the Crystallography Open Database"}, "values": {"mean_charges_e": {"Ag": 0.65, "C": 0.24, "O": -0.62, "N": -0.36, "H": 0.16}, "charges_of_unlike_sites_e": {"C1": 0.55, "C2": 0.54, "C3": 0.0, "C4": 0.66, "C5": -0.03, "C6": 0.0, "C7": -0.04, "O1": -0.77, "O2": -0.61, "O3": -0.55, "O4": -0.57, "N1": -1.3, "N2": -0.66, "N3": 0.87, "H1": 0.1, "H2": 0.05, "H3": 0.09, "H4": 0.64, "H5": 0.09, "H6": 0.07, "H7": 0.12, "H8": 0.11}, "mean_basin_volumes_Å3": {"Ag": 20.3, "C": 9.6, "O": 14.9, "N": 9.8, "H": 5.2}}, "ground_state": {"method": "r²SCAN+rVV10", "program": "our DFT code", "energy_above_hull_meV_per_atom": 460, "magnetic_order": "none"}, "notes_on_the_results": {"notes": ["The remaining notes are on the crystal's structure and ground state.", "Its volume ends 6% smaller than in the measured structure from which it began. The calculation leaves out thermal and zero-point expansion."]}, "run_times": {"this_property": ["Our DFT code, r²SCAN+rVV10 single point with Bader charges (46 atoms, 100 k-points): 25 s on 16 vCPUs (AMD EPYC)."]}}